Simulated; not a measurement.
{"formula": "Sr4CaTe5", "space_group": "I4/mmm", "property": "lattice thermal conductivity", "of": {"temperature_K": 300}, "method": {"name": "the phonons' Boltzmann equation with three-phonon, four-phonon and isotope scattering, and wave-like tunnelling between branches, on forces from r²SCAN+rVV10", "program": "The DFT code, phono3py 4.13 and FourPhonon 1.3, with our own scripts for the force constants", "known_error": "In our test of r²SCAN near 300 K on 44 crystals that are bonded in three dimensions, it lay typically 13% above single crystals' measured values and 50% above polycrystals', and one in ten was off by a factor of 2."}, "notes": ["Sr and Ca are ordered here on sites with like surroundings, over which a real sample may mix them at random. The conductivity is the ordered model's. Scattering by disorder is left out, so the disordered alloy's may be several times lower, above all where it mixes unlike masses.", "The conductivity is a mean over directions, for the perfect lattice as it is at 0 K, whether or not that survives to this temperature.", "The force constants were fitted to the forces in 82 randomly displaced supercells, with Born charges found by perturbation theory with r²SCAN.", "The strongest bonds set the cubic forces' share, which says little of a loosely held atom.", "The carriers' medians are weighted by the heat that each mode carries, and that of the free path needn't be the product of the other two. These medians follow whichever modes still carry the heat, so more scattering can raise them.", "Branches are counted from the lowest at each wavevector.", "The phonons' mesh has 1,014 wavevectors, and a listed mode's share of the heat is that of all its equivalent wavevectors together. The modes nearest Γ also stand for the longer waves that the mesh misses, so their shares, and those of the lowest frequencies, depend on the mesh.", "Tunnelling between branches is in the conductivity, and is left out of the shares of the heat and of the medians.", "An element's sites are numbered in the order in which the structure lists them.", "Wavevectors q are in the reciprocal axes of the conventional cell.", "The values leave out spin–orbit coupling.", "The remaining notes are on the crystal's structure and ground state.", "The gap in r²SCAN+rVV10 is typically 20 to 30% too narrow, by our tests.", "With spin–orbit coupling a gap in r²SCAN+rVV10 is usually too narrow, so it needn't be nearer the real one than the gap without."], "values": {"conductivity_W_per_m_K": 7.4, "conductivity_by_axis_W_per_m_K": {"a": 8.3, "b": 8.3, "c": 5.5}, "isotopically_pure_conductivity_W_per_m_K": 7.6, "conductivity_in_100_nm_grains_W_per_m_K": 4.8, "conductivity_by_axis_within_one_100_nm_grain_W_per_m_K": {"a": 5.6, "b": 5.6, "c": 3.3}, "frequency_below_which_heat_is_carried_in_100_nm_grains_cm-1": {"50%": 66, "90%": 98}, "percent_of_heat_by_the_lowest_three_branches_in_100_nm_grains": 30, "lattice_thermal_diffusivity_mm2_per_s": 6.6, "isochoric_heat_capacity_MJ_per_m3_K": 1.12, "heat_carriers": {"median_free_path_nm": 29, "median_speed_km_per_s": 1.8, "median_lifetime_ps": 14, "percent_of_heat_capacity_that_carries_half_the_heat": 6.1}, "frequency_below_which_heat_is_carried_cm-1": {"50%": 55, "90%": 94}, "percent_of_heat_by_frequency_cm-1": {"0 to 20": 15, "20 to 40": 20, "40 to 60": 20, "60 to 80": 22, "80 to 100": 16, "100 to 120": 3, "over 120": 3}, "percent_of_heat_by_branch": {"1": 22, "2": 13, "3": 10, "4": 5, "5": 5, "6": 4, "7 to 30": 40}, "modes_that_carry_the_most_heat": [{"branch": 1, "at": "q = (1/13, 0, 0)", "equivalent_wavevectors": 4, "frequency_cm-1": 10, "speed_km_per_s": 1.8, "lifetime_ps": 600, "percent_of_heat": 2.8}, {"branch": 3, "at": "q = (1/13, 0, 1/3)", "equivalent_wavevectors": 8, "frequency_cm-1": 23, "speed_km_per_s": 3.5, "lifetime_ps": 100, "percent_of_heat": 2.8}, {"branch": 1, "at": "q = (1/13, 1/13, 1/3)", "equivalent_wavevectors": 8, "frequency_cm-1": 15, "speed_km_per_s": 1.8, "lifetime_ps": 390, "percent_of_heat": 2.3}, {"branch": 1, "at": "q = (0, 0, 1/3)", "equivalent_wavevectors": 2, "frequency_cm-1": 6, "speed_km_per_s": 1.8, "lifetime_ps": 1500, "percent_of_heat": 1.7}, {"branch": 2, "at": "q = (0, 0, 1/3)", "equivalent_wavevectors": 2, "frequency_cm-1": 6, "speed_km_per_s": 1.8, "lifetime_ps": 1500, "percent_of_heat": 1.7}, {"branch": 1, "at": "q = (1/13, 1/13, 0)", "equivalent_wavevectors": 4, "frequency_cm-1": 14, "speed_km_per_s": 1.7, "lifetime_ps": 440, "percent_of_heat": 1.4}, {"branch": 1, "at": "q = (1/13, 1/13, 2/3)", "equivalent_wavevectors": 8, "frequency_cm-1": 19, "speed_km_per_s": 1.8, "lifetime_ps": 280, "percent_of_heat": 1.4}, {"branch": 2, "at": "q = (1/13, 1/13, 0)", "equivalent_wavevectors": 4, "frequency_cm-1": 14, "speed_km_per_s": 1.8, "lifetime_ps": 350, "percent_of_heat": 1.1}], "heat_capacity_weighted_anharmonic_linewidth_percent_of_frequency": 1.2, "cubic_forces_at_classical_thermal_displacements_percent_of_harmonic": 18, "four_phonon_percent_of_heat_carrying_phonons_scattering": 13, "tunnelling_percent_of_conductivity": 3}, "structure": {"cell": {"a": 4.676, "c": 33.005}, "sites": [["Sr", "4e", 0, 0, 0.199], ["Sr", "4e", 0, 0, 0.4011], ["Ca", "2a", 0, 0, 0], ["Te", "2b", 0, 0, 0.5], ["Te", "4e", 0, 0, 0.0974], ["Te", "4e", 0, 0, 0.3002]], "relaxed_in": "r²SCAN+rVV10", "starting_structure": "a calculated one from the Alexandria database"}, "ground_state": {"method": "r²SCAN+rVV10", "program": "dft", "energy_above_hull_meV_per_atom": 10, "magnetic_order": "none"}, "notes_on_the_results": {"notes": ["The conductivity would be 20% higher without four-phonon scattering, and 1% lower in the relaxation-time approximation.", "Our own correction for the longest sound waves, which phono3py's mesh samples poorly, gives 5% of the conductivity.", "The grains' walls are taken to scatter every phonon. The conductivity in grains includes 0.23 W/(m K) of tunnelling, which was calculated again with the walls' scattering added to the modes' widths. The values by axis within one grain include tunnelling.", "Tunnelling isn't calculated again for the mean values without four-phonon scattering and with one isotope of each element, but is held at 0.23 W/(m K).", "By the fitted force constants, the lowest optical mode at Γ is 32 cm⁻¹, moving the atoms mostly perpendicular to c, with 59% of its kinetic energy on Te (42% on Te2 and 17% on Te3) and 41% on Sr (30% on Sr2 and 11% on Sr1); and the lowest mode of the waves that double the cell, at the zone-boundary point q = (0, 0, 1), is 18 cm⁻¹, moving the atoms mostly perpendicular to c, with 59% of its kinetic energy on Te (44% on Te3 and 15% on Te2) and 41% on Sr (30% on Sr1 and 11% on Sr2). Under 40 cm⁻¹ the fit can be off by tens of cm⁻¹, and can hide a weak instability. A mode can be low because its atoms are heavy, so these shares needn't show which atom is held most loosely.", "A separate calculation of its harmonic spectrum, by frozen waves, found no imaginary mode at its own wavevectors."]}, "run_times": {"this_property": ["Drawing of randomly displaced supercells: 1 s on 4 vCPUs (Intel Xeon).", "r²SCAN+rVV10 single point, 86 runs: from 7 s (50 atoms, 3 k-points) to 37 s (50 atoms, 18 k-points) on 16 vCPUs (AMD EPYC), summing to 18 min.", "r²SCAN DFPT permittivity and Born charges with their ground state (10 atoms, 49 k-points, further k-points of its own for the field's response): 20 s on 16 vCPUs (AMD EPYC).", "phono3py and FourPhonon, phonon Boltzmann transport with three-phonon scattering and randomly sampled four-phonon processes, after a fit of force constants to given forces (10 atoms, 1,014 three-phonon q-points): 5.4 min on 16 vCPUs (AMD EPYC).", "Together these used 6.3 vCPU-hours."]}}